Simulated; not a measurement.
{"formula": "La4SiO8", "space_group": "Pnma", "property": "point defect", "of": {"defect": "N on O's site", "site": ["O", "4c", 0.3386, 0.25, 0.7605]}, "method": {"name": "r²SCAN supercell at one k-point, searched from several starting structures in PBEsol, relaxed in VASP, given its energies by single points in our DFT code, corrected for its size, and set against HSE06's band edges", "program": "VASP 6.6.1 for the supercells' structures, with our DFT code for their energies, our DFT code for the band edges and the permittivity, and pydefect 0.10.1 for the correction", "known_error": "Twenty-four acceptors' levels were 0.26 eV from measured ones on average, and mostly too deep; formation energies were 0.5 eV off for Schottky and Frenkel pairs, nearly all in halides, and a like calculation of neutral oxygen vacancies was 0.8 eV off. All those tests but the oxygen vacancies' had VASP's energies for the supercells, and not our DFT code's. The cells weren't relaxed again in our DFT code, which would usually change the energies only slightly. A capture's relaxation and emission peak are more sensitive to that."}, "notes": ["The remaining notes are on the crystal's structure and ground state.", "The gap in r²SCAN is typically 20 to 30% too narrow, by our tests."], "caution": "Some of these results are doubtful; see the notes after them.", "values": {"host_band_gap_eV": 5.7, "stable_charges": [1, 0, -1], "transition_levels": [{"charges": "+1/0", "above_valence_band_eV": null, "below_conduction_band_eV": null}, {"charges": "0/-1", "above_valence_band_eV": 1.76, "below_conduction_band_eV": 3.94}], "formation_energy_with_fermi_level_at_valence_band_top_eV": {"+1": null, "0": 2.05, "-1": 3.81}, "formation_energy_with_fermi_level_in_mid_gap_eV": 0.96, "growth_for_these_energies": {"favours_the_defect": "most", "chemical_potentials_from_elements_at_0_K_eV": {"N": -1.03, "O": -4.3}, "in_equilibrium_with": ["N₂ gas at 1000 K and 1 bar", "solid La₂O₃ from the Materials Project", "solid La₃Si₆N₁₁ from the Materials Project"]}, "unpaired_electrons": {"+1": null, "0": 1, "-1": 0}, "capture_of_a_carrier": {"charge_before": 0, "captures": "electron", "zero_phonon_line_eV": 3.94, "relaxation_energy_eV": 0.94, "mean_phonon_energy_meV": 64, "huang_rhys_factor": 14.6, "classical_barrier_to_nonradiative_capture_eV": 2.39, "emission_peak_if_radiative_eV": 3.0, "emission_width_at_300_K_eV": 0.63}}, "structure": {"cell": {"a": 18.127, "b": 7.642, "c": 5.795}, "sites": [["La", "4c", 0.0095, 0.25, 0.0124], ["La", "4c", 0.2185, 0.25, 0.0275], ["La", "8d", 0.1053, 0.0085, 0.514], ["Si", "4c", 0.3082, 0.25, 0.4927], ["O", "4c", 0.1166, 0.25, 0.2592], ["O", "4c", 0.1246, 0.25, 0.7688], ["O", "4c", 0.3386, 0.25, 0.7605], ["O", "4c", 0.3764, 0.25, 0.3014], ["O", "8d", 0.0043, 0.5148, 0.26], ["O", "8d", 0.2409, 0.5747, 0.9328]], "relaxed_in": "r²SCAN", "starting_structure": "a guess, made by putting other elements into another crystal's structure, and relaxing or resizing it with learned potentials"}, "ground_state": {"method": "r²SCAN", "program": "our DFT code", "energy_above_hull_meV_per_atom": 0, "magnetic_order": "none"}, "notes_on_the_results": {"notes": ["Charges from +1 to −1 were calculated, in a supercell of 104 atoms whose images lie 9.6 Å apart. There, at one mean-value k-point, away from Γ, VASP relaxed twelve defect structures with PBEsol, and then, with r²SCAN, the best at each charge that the defect held. A relaxation stops, often at its first step in the second functional, once it is predicted to gain under 4 meV more in the first or 8 meV in the second, and that gain is counted. One that runs out of steps may have up to 50 meV left. The size correction (after Kumagai and Oba) uses a static permittivity of 15.2 to 19.7 by axis. Of three sites it is on the one that is lowest at a charge of −1, by 0.26 and 0.80 eV in PBEsol. Its other charges were started only there, and on another site its levels may differ. Of the six sites that O has, only three were calculated.", "Aligned by the mean electrostatic potential, HSE06's valence-band top lies 0.66 eV below r²SCAN's, and its conduction-band bottom 0.48 eV above r²SCAN's, whose gap is 4.56 eV with the supercell's settings. Unless it is said below, a deep level stays put while those edges move, so its depth changes by that edge's shift.", "The formation energies and levels are from single points in our DFT code with r²SCAN, at the same k-point, on the structures that VASP relaxed: the perfect cell's and the defect's at charges of +1, 0 and −1. The elements' energies are our DFT code's too, as the chemical potentials are. The structures, the spins, the orbitals that decide which states count and the relaxation that follows a capture are VASP's. So are r²SCAN's own gap and band edges above, and the energy by which the perfect crystal traps a carrier, which therefore compares only roughly with the energies here.", "At a charge of −1, it has 1 Si at 1.69 Å and 2 La at 2.55 Å, where O had 1 Si at 1.65 Å and 2 La at 2.66 Å. At a charge of 0, with one unpaired electron and 73% of the atoms' spin on one N, it has 1 Si at 1.73 Å, where O had 1 Si at 1.65 Å. At a charge of +1, with two unpaired electrons and 63% of the atoms' spin on one N, it has 1 Si at 1.77 Å, where O had 1 Si at 1.65 Å.", "At a charge of 0 the defect can capture an electron from the conduction-band bottom, which frees 3.94 eV. The atoms then move, by 2.8 amu^½ Å in mass-weighted distance, and give 0.94 eV to phonons, so the emission peaks at 3.00 eV. Of that relaxation, 0.27 eV is the correction for the cell's size, mostly for the ions' polarisation beyond it. The motion and its forces are only those within the cell. By the forces that set off that motion, the phonons' mean energy is 64 meV, and so the Huang–Rhys factor is 15. That makes the band 0.58 eV wide at half its height in the cold, and 0.63 eV at 300 K. The two states' parabolas cross 2.4 eV up, which is the classical barrier to capture without light. Any error in HSE06's gap passes into these energies. Stiff modes rule the phonons' mean energy, so the Huang–Rhys factor is a lower bound. In our tests in GaN, this method's emission peaks were 0.15 to 0.9 eV too low.", "Much of the conduction-band bottom lies on La, whose 4f levels r²SCAN misplaces, so the defect's levels are less sure than usual.", "N₂ and O₂ are taken as no richer than at 1000 K and 1 bar, and all else is at 0 K. With the Fermi level less than 1.89 eV below the conduction-band bottom its energy is below zero, so it would form until it had pushed the Fermi level back.", "By this method, the last hole at a charge of +1 is bound hardly more deeply, if at all, than one that traps itself in the perfect crystal, which gains 0.85 eV with its self-interaction avoided. So it may belong or pass to the host, and that charge may not be stable. Each charge's spin was chosen at a k-point that splits degenerate levels, and in PBEsol unless another came close there, so a higher one may be the true one. Only the nearest neighbours are listed, so longer bonds may be left out. HSE06 often makes so wide a gap too narrow, by a few tenths of an eV or, in the widest, by over 2 eV, so levels may lie further from one edge or both than is given, and one just inside the true gap may be missed. The edges' error also passes into the formation energies of charged states, and of those with a shallow or localised carrier.", "With two or more holes, this defect may have a lower structure than the search found, since the atoms around it can then bond or move in more ways than were tried. So the values that this is likeliest to change aren't given, and the others are for the structures that were found."]}, "run_times": {"this_property": ["Our DFT code, r²SCAN single point (52 atoms, 12 k-points): 14 s on 4 vCPUs (AMD EPYC).", "Our DFT code, HSE06 single point with band energies (52 atoms, 8 k-points, bands at 2 k-points): 5.4 min on 32 vCPUs (AMD EPYC).", "Our DFT code, r²SCAN single point with band energies (52 atoms, 30 k-points, bands at 4 k-points): 11 s on 16 vCPUs (AMD EPYC).", "Our DFT code, r²SCAN DFPT Γ-point phonons, permittivity and Born charges with their ground state (52 atoms, 12 k-points, further k-points of its own for the field's response): 3.9 min on 16 vCPUs (Intel Xeon).", "pydefect, finite-size charge corrections, 14 runs: 2 to 4 s each on 4 vCPUs, summing to 38 s.", "Our DFT code, r²SCAN single point, 4 runs (104 atoms, 1 k-point): from 1.9 min (charged cell) to 4.9 min (spin-polarised, charged cell) on 4 vCPUs (Intel Xeon), summing to 14 min.", "Its runs, timed or not, include those on the perfect crystal, and any on an element, but not those behind its hull of competing phases."]}}